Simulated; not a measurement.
{"film": "amorphous In–Sn oxide (In:Sn = 9:1)", "defect": "one H in an oxygen vacancy", "series": "Single H atoms in oxygen vacancies in amorphous In–Sn oxide (In:Sn = 9:1), from site to site", "method": "Plane-wave PAW DFT in our DFT code, at the one k-point (¼, ¼, ¼) and at the film's own fixed lattice. r²SCAN found the structures, with the middle of a smooth cutoff at 330 eV in the searches and then at 540 eV. HSE06, DD-PBE0 and HISS are single points at those structures, at 510 eV. DD-PBE0 has 1/ε∞ = 0.242 of exact exchange, by the film's calculated ε∞, and HISS is a double range-separated hybrid. An even number of electrons was relaxed without spin, and then tested for a lower magnetic state in r²SCAN, but in the hybrids only at saddles with a narrow gap. \"HSE06, relaxed\" is no single point, but has each structure converged again in HSE06. At each charge DFT relaxed starting structures about the site, and for a full shell that stayed there a learned potential proposed more. The lowest form at the site was taken, which needn't be the lowest in the cell. Where hops were searched, it then settled, step by step, into any lower minimum that it reaches with its electrons kept, either over less than 0.2 eV or, if that minimum is no hop away, by a way no higher than its lowest hop. Values are for the settled form unless they say otherwise. Only forms with the H on metal were searched, and a hydroxyl beside trapped electrons may lie lower, as one did by 1.1 eV in r²SCAN in a cell of amorphous SnO₂. Further electrons count as the defect's if a metal within 4.2 Å of the H has a good share of them, so their trap may be a new bond beside it. Some starts at −1 moved metals, an O or the H by 1 to 3 Å to make room for one, and how fast such a form arises is unknown. The learned potential followed up only the first round of those starts, and only where that gave a new or lower form. A formation energy has the Fermi level at the conduction edge, counts O from ½O₂ and H from ½H₂ at rest, and has Kumagai and Oba's correction for a charge's images. A level (q/q′) is the Fermi level at which those charges tie. Levels are counted from the same method's conduction edge in the perfect cell, with its atoms at rest, so a negative one is in the gap and a positive one in the band. That edge is at Γ, from a 2×2×2 mesh. Electrons that spread over more than a quarter of the atoms are the band's, and give no value. Atoms' shares and charges, lengths and harmonic wavenumbers are r²SCAN's. A free energy adds the ideal gas and three modes for each atom that comes or goes, and no other change in the film's vibrations or edges. To see whether the glass itself had relaxed, each full shell's form was undone, with any missing O put back in the best of up to 25 holes. A form one hop away wasn't, and may include such a gain. It's the end of one of the lowest few hops, and others may end lower. A metal counts as bonded to O and to H within 2.65 and 2.45 Å for In and 2.6 and 2.35 Å for Sn. A bond to O is broken or made if it passes that by 0.15 Å on both sides. Coordinates are in Å from the O, the vacant site, the H or the middle of two H.", "film's_making": "The film is modelled by 6 cubic and periodic cells of 153 atoms, with no surface and no hydrogen of their own. They're fully oxidised (In at +3, Sn at +4), so no cation dopes them, and they have no carriers. A learned potential cooled each from a melt, at 30 K/ps from 1,900 to 700 K, at no pressure. Its cations began mixed at random, and cells so small can't show whether they would separate. 6 more of this film's cells were dropped for beginning to crystallise. r²SCAN relaxed the cells to zero pressure, though a cube keeps a shear stress, mostly of 1 to 2 GPa, and aged them: it put a vacancy (neutral, and +2) or a proton at each O, or a hydride beside each metal atom, relaxed, undid that and relaxed again, and kept forms that were over 0.04 eV lower with no O–O or metal–metal bond. A wider search can still find lower ones. A sputtered or ALD film isn't made so, and its structure may differ.", "known_errors": "A random sample of defects was repeated, across some tens of amorphous oxides of In or Sn with various other cations. At the same structures, 34 r²SCAN levels differed in VASP by 0.03 eV, and 70 formation energies by 0.05 (root mean squares; 2 and 4% of the gap). From each method's conduction edge, 136 levels lay on average 0.53 eV higher in r²SCAN than in the RPA with G₀W₀'s edge, and 0.38 higher in HSE06 (20 and 14% of G₀W₀'s gap). DD-PBE0's and HISS's differed from the RPA's by 2 and 4% of it (root mean squares), though their gaps are 19 and 23% wider. None of those was a one-electron level, or that of a hydroxyl's own search. The following tests are of the same methods in amorphous In–Ga–Zn oxides, and not in this film. At 34 sites r²SCAN's search was repeated with twice the effort and another seed. Of their 60 forms, 49 kept their energy within 0.05 eV. Seven came out lower, by up to 0.4 eV (about 30% of r²SCAN's gap), and four higher, by up to 0.75. Forms in five compositions were relaxed again in cells eight times as large, in r²SCAN at the lower cutoff and with no new search. Some bare vacancies then gave their electrons to the band, and fell by 0.4 to 1.5 eV (30% of r²SCAN's gap or more), so the small cell can hold forms that a film wouldn't. They were all three neutral ones whose filled level lay within 0.3 eV of the conduction edge, three of 13 from there to 0.7, and seven of nine at +1 within 0.6, but none of 13 deeper forms. With electrons kept at the defect, 39 levels moved by 0.05 eV (root mean square; 4% of that gap), and 81 formation energies by 0.06, but 20 others, in which more than five atoms move over 0.5 Å, by 0.18 (15%). Those tests were made before starts that rearrange the film were added at −1. With about twice the starts, that form's energy then stayed within 0.05 eV at 11 of 16 sites, fell at two, by up to 0.7 eV (about half of r²SCAN's gap), and rose at three, by up to 0.5. In cells eight times as large, 20 forms with two electrons trapped beside one H were relaxed again too. Five of the nine whose filled level lay over r²SCAN's conduction edge or within 0.3 eV of it gave them to the band, but none of 11 deeper ones. With their electrons kept, their levels moved by 0.05 eV (root mean square; 3% of r²SCAN's gap).", "lab_check": "Nothing that this method gives for defects in this film has been checked against measurements. Against six measured amorphous oxides with Sn or Mg, HSE06's gaps were on average 31% too narrow, and HISS's and DD-PBE0's 12 and 15% off (root mean squares). What follows is of the same method in oxides of In, Ga and Zn alone. We found no measured thermodynamic level or formation energy of this defect in an amorphous film, so those and their trends with composition are unchecked. In crystalline ZnO, r²SCAN makes H on an O site a shallow donor, as is observed. Five of hydrogen's harmonic wavenumbers in crystalline ZnO and In₂O₃ were 5.3% from measured ones in r²SCAN (root mean square, with the stretches' anharmonicity taken out), which just misses our bar of 5%. This defect's two were 8% low and 5% high. HSE06's gap of amorphous InGaZnO₄ is 21% under measured ones, and DD-PBE0's and HISS's are 8 to 9% over.", "cell": {"atoms": "In54 Sn6 O93", "side_Å": 12.66, "film's_density_g/cm³": 6.94}, "site": "cell 3, site 117 (In3), an O that was chosen at random, apart from its cell's others", "that_O_in_the_perfect_film": {"its_metals_(and_how_many_O_each_has)": "In at 2.09 Å (5 O), In at 2.12 Å (6 O), In at 2.28 Å (6 O)", "Bader_charge_e": -1.31, "electron's_potential_energy_over_the_mean_at_O_eV": 0.54, "atoms_within_3.5_Å_xyz": "O 0.00 0.00 0.00; In 2.00 0.42 0.42; In -1.78 -1.14 -0.14; In -0.87 1.96 0.79; In 0.21 -0.81 -2.59; O -2.63 0.81 0.23; O 1.18 2.19 1.28; O 1.92 -1.36 -1.56; O -0.60 -2.58 -1.29; O -0.87 2.47 -1.39; O -1.88 -0.36 -2.39; In 1.28 -2.79 -0.19; O 2.40 -1.58 1.16; O -1.80 -2.43 1.52"}, "cell's_gap_eV": {"r²SCAN": 1.15, "HSE06": 2.1, "DD-PBE0": 2.72, "HISS": 3.06, "HSE06, relaxed": 2.2}, "calculated_static_permittivity_in_the_correction": 17.5, "charges": [{"charge": "+1", "starting_structures": "25", "hydrogen_is": "H on metal", "hydrogen": [{"nearest_O_Å": 2.652, "its_metals": "In at 2.01 Å (5 O), In at 2.09 Å (5 O)", "Bader_charge_e": -0.5}], "from_the_chosen_site_Å": 0.25, "film's_change": {"furthest_move": "In by 0.21 Å"}, "atoms_within_3.5_Å_xyz": "H 0.00 0.00 0.00; In 1.93 0.55 0.21; In -1.81 -0.98 -0.35; In -1.01 2.30 0.69; O 1.80 -1.10 -1.60; O -2.53 0.96 0.07; O 1.05 2.29 1.04; O 2.25 -1.40 1.04; O -0.62 -2.39 -1.48; In 1.21 -2.65 -0.32; In 0.21 -0.75 -2.90; O -0.87 2.62 -1.51; O -1.79 -2.23 1.34; O -1.87 -0.19 -2.55; O -1.46 0.15 3.15", "H's_wavenumbers_cm⁻¹": [1134, 781, 580], "formation_energy_eV": {"r²SCAN": 2.33, "HSE06": 2.27, "DD-PBE0": 2.54, "HISS": 2.92, "HSE06, relaxed": 2.32}, "of_which_the_images'_correction_in_r²SCAN_eV": 0.08, "to_add_for_a_free_energy_eV": {"for its O, against 0.2 bar of O₂": {"100 °C": -0.37}, "for its H, against 0.05 bar of H₂": {"100 °C": 0.27, "250 °C": 0.39}, "note": "Those two gases can't be in equilibrium together. In H₂, water sets a far lower potential for O, which wasn't calculated."}}, {"charge": "0", "starting_structures": "6, of which 5 gave electrons to the conduction band", "hydrogen_is": "H on metal", "hydrogen": [{"nearest_O_Å": 2.591, "its_metals": "In at 1.79 Å (5 O)", "Bader_charge_e": -0.43}], "trapped_electrons": {"of_the_highest_filled_level": "Sn with 5 O has 20% (and gains 0.50 e)"}, "from_the_chosen_site_Å": 1.14, "film's_change": {"furthest_move": "Sn by 2.76 Å", "move_over_0.5_Å": "1 Sn, 8 In and 11 O", "bonds_broken": "14 In–O and 3 Sn–O", "bonds_made": "12 In–O and 2 Sn–O"}, "trapped_electrons'_Kohn–Sham_level_eV": {"r²SCAN": 0.14, "HSE06": -0.25, "DD-PBE0": -0.82, "HISS": -0.73, "HSE06, relaxed": -0.48}, "formation_energy_eV": {"r²SCAN": 6.44, "HSE06": 6.21, "DD-PBE0": 6.23, "HISS": 6.69, "HSE06, relaxed": 6.19}}, {"charge": "−1", "starting_structures": "75, of which 55 gave electrons to the conduction band, 3 trapped their charge elsewhere in the film and 1 went to another place or bonding", "hydrogen_is": "H on metal", "hydrogen": [{"nearest_O_Å": 2.541, "its_metals": "In at 1.97 Å (4 O), In at 2.00 Å (5 O)", "Bader_charge_e": -0.51}], "trapped_electrons": {"of_the_highest_filled_level": "In with 4 O has 23% (and gains 0.73 e), In with 4 O has 12% (and gains 0.37 e)", "closest_of_those_metals": "In–In at 2.86 Å, against 3.71 in the perfect film"}, "from_the_chosen_site_Å": 0.08, "film's_change": {"furthest_move": "O by 1.95 Å", "move_over_0.5_Å": "3 O and 1 In", "bonds_broken": "4 In–O", "bonds_made": "2 In–O"}, "atoms_within_3.5_Å_xyz": "H 0.00 0.00 0.00; In 1.89 0.54 0.19; In -1.63 -1.12 -0.31; In -0.91 2.22 0.72; O -2.40 0.82 0.12; O 1.94 -1.17 -1.27; O 1.14 2.37 0.91; O 1.96 -0.01 2.18; O -0.42 -2.56 -1.40; O -0.80 2.52 -1.47; O -1.69 -0.37 -2.49; In 0.46 -1.06 -2.86; In 1.34 -2.81 0.01; O -1.69 -2.37 1.41; O -1.24 -0.04 3.25", "H's_wavenumbers_cm⁻¹": [1336, 788, 578], "trapped_electrons'_Kohn–Sham_level_eV": {"r²SCAN": 0.01, "HSE06": -0.5, "DD-PBE0": -1.1, "HISS": -1.04, "HSE06, relaxed": -0.58}, "formation_energy_eV": {"r²SCAN": 5.3, "HSE06": 4.93, "DD-PBE0": 4.66, "HISS": 4.94, "HSE06, relaxed": 4.89}, "of_which_the_images'_correction_in_r²SCAN_eV": 0.04, "to_add_for_a_free_energy_eV": {"for its O, against 0.2 bar of O₂": {"100 °C": -0.37}, "for its H, against 0.05 bar of H₂": {"100 °C": 0.28}, "note": "Those two gases can't be in equilibrium together. In H₂, water sets a far lower potential for O, which wasn't calculated."}}], "level_(+1/−1)_from_the_conduction_edge_eV": {"r²SCAN": 1.49, "HSE06": 1.33, "DD-PBE0": 1.06, "HISS": 1.01, "HSE06, relaxed": 1.29}, "stable_charge_at_the_conduction_edge,_before_any_hop": {"r²SCAN": "+1", "HSE06": "+1", "DD-PBE0": "+1", "HISS": "+1", "HSE06, relaxed": "+1"}, "those_methods_agree_on_it": true, "formation_energy_of_this_site's_vacancy_with_no_H,_before_any_settling_elsewhere,_by_charge_eV": {"+2": {"r²SCAN": 2.03, "HSE06": 2.09, "DD-PBE0": 2.64, "HISS": 3.22, "HSE06, relaxed": 2.18}, "0": {"r²SCAN": 3.57, "HSE06": 3.35, "DD-PBE0": 3.36, "HISS": 3.9, "HSE06, relaxed": 3.35}}, "energy_of_filling_it_from_H₂,_for_each_H,_with_electrons_at_the_conduction_edge_eV": {"from charge 0 to +1": {"r²SCAN": -1.25, "HSE06": -1.09, "DD-PBE0": -0.82, "HISS": -0.97, "HSE06, relaxed": -1.04}, "from charge +2 to +1": {"r²SCAN": 0.3, "HSE06": 0.18, "DD-PBE0": -0.1, "HISS": -0.3, "HSE06, relaxed": 0.14}}, "notes": ["At charge 0, in r²SCAN, HSE06 and relaxed HSE06, the highest filled level lies over the conduction edge or within 0.6 eV of it, so in a larger cell the band may take its electrons.", "At charge 0, the form given is a separate and much higher structure, and not the lowest charge's form with one electron fewer, so no level is taken from it.", "At charge −1, in r²SCAN, the highest filled level lies over the conduction edge or within 0.3 eV of it, so in a larger cell the band may take its electrons.", "At charge −1, a start whose charge was trapped further off, and so doesn't count as this defect's, lay 0.6 eV lower in the search."], "note_on_the_runs": "A run of rough relaxations has up to four, with the time of all and the steps of the longest.", "run_times": ["rough r²SCAN relaxations of a search, in our DFT code, 42 runs (153 atoms): 81 to 2,048 s each on 4 vCPUs (AMD EPYC, Intel Xeon).", "relaxations with a learned potential, and not DFT, 2 runs (153 atoms): 6 to 8 s each on one shared H100.", "r²SCAN relaxation and single point, in our DFT code, 4 runs (153 atoms): 318 to 1,186 s each on 8 vCPUs (Intel Xeon).", "single points in HSE06, DD-PBE0, HISS, with the search for lower states, in our DFT code, 4 runs (153 atoms): 45 to 177 s each on one H100.", "HSE06 relaxation and single point, in our DFT code, 4 runs (153 atoms): 23 to 59 s each on one H100.", "r²SCAN force constants by finite differences, in our DFT code, 3 runs (153 atoms): 166 to 521 s each on 8 vCPUs (AMD EPYC, Intel Xeon).", "the molecule O₂ in each method, in our DFT code (2 atoms): 290 s on 8 vCPUs (AMD EPYC).", "the molecule H₂ in each method, in our DFT code (2 atoms): 97 s on 8 vCPUs (AMD EPYC).", "single points in r²SCAN, HSE06, DD-PBE0, HISS, with the search for lower states, in our DFT code (153 atoms): 149 s on one H100.", "single points in HSE06, with the search for lower states, in our DFT code (153 atoms): 39 s on one H100."]}